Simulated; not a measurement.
{"formula": "Sr2CeHfO6", "space_group": "P2_1/c", "property": "refractive index and optical absorption", "method": {"name": "r²SCAN by independent particles, moved to HSE06's gap, without excitons, local fields, phonons or spin–orbit coupling", "program": "dft", "known_error": "In our tests on 54 crystals with direct gaps over 1.2 eV, it missed the refractive index measured below the gap by 3% on average, while Abbe numbers were about a quarter too high, and absorption near the edge was often only half the measured."}, "notes": ["r²SCAN misplaces the f levels of Ce, so the transitions from or to them are unreliable.", "The onsets share the error of HSE06's gap. In our three tests on gaps that end in an empty f level, HSE06 without spin–orbit coupling lay 0 to 1.1 eV above the measured optical gap.", "Coordinates of k are in the reciprocal axes of the conventional cell.", "The remaining notes are on the crystal's structure and ground state.", "The gap in r²SCAN is typically 20 to 30% too narrow, by our tests."], "caution": "Some of these results are doubtful; see the notes after them.", "structure": {"cell": {"a": 5.889, "b": 5.995, "c": 10.226, "beta": 124.97}, "sites": [["Sr", "4e", 0.2603, 0.0412, 0.7497], ["Ce", "2a", 0, 0, 0], ["Hf", "2d", 0.5, 0, 0.5], ["O", "4e", 0.1681, 0.0312, 0.2597], ["O", "4e", 0.2642, 0.6993, 0.0476], ["O", "4e", 0.3536, 0.2163, 0.0503]], "relaxed_in": "r²SCAN", "starting_structure": "a calculated one from the Alexandria database"}, "values": {"refractive_index_at_long_wavelengths": 1.98, "electronic_permittivity": 3.93, "refractive_index_at_589_nm": 2.03, "refractive_index_at_589_nm_by_polarisation": {"at 23° from c": 2.02, "along b": 2.03, "at 12° from a": 2.03}, "birefringence_at_long_wavelengths": 0.013, "birefringence_at_589_nm": 0.014, "abbe_number": 31, "onset_of_direct_absorption_at_1_per_μm_eV": 4.6, "onset_above_band_gap_eV": 0.28, "onset_of_direct_absorption_at_10_per_μm_eV": 4.67, "direct_absorption_at_589_nm_per_μm": 0, "efficiency_of_an_ideal_solar_cell_0.5_μm_thick_by_direct_absorption_percent": 0.0}, "ground_state": {"method": "r²SCAN", "program": "dft", "energy_above_hull_meV_per_atom": 27, "magnetic_order": "none"}, "notes_on_the_results": {"notes": ["Every transition is moved up by 1.67 eV, which makes the least direct gap 4.33 eV, as in HSE06. That is also its band gap, to within 0.02 eV.", "The transition across r²SCAN's least direct gap, at a point near k = (0.46, 0.02, −0.61), is forbidden or nearly so: its Kane energy 2|p|²/m is under 0.01 eV. No transition at that point up to 3.0 eV higher has a mean Kane energy of 1 eV.", "Up to 11 eV, the mean ε₂, smoothed by 0.1 eV, has peaks of 3.4 at 5.6 eV and 5.3 at 8.6 eV.", "Spin–orbit coupling, which is left out, narrows the least direct gap by 0.08 eV, and may move the onsets by as much."]}, "run_times": {"this_property": ["HSE06 single point with band energies (20 atoms, 36 k-points, bands at 8 k-points): 4.7 min on 16 vCPUs (Intel Xeon).", "r²SCAN single point with independent-particle optics (20 atoms, 60 k-points, 211 bands, k·p interpolation between the k-points): 2.9 min on 4 vCPUs (Intel Xeon).", "r²SCAN single point with independent-particle optics (20 atoms, 60 k-points, 1 k-point for the optics, 87 empty bands): 55 s on 4 vCPUs (Intel Xeon).", "Together these used 91 vCPU-minutes."]}}